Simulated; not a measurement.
{"formula": "Ti3SnO8", "space_group": "P2", "property": "Seebeck coefficient against doping and temperature", "of": {"carriers": "holes"}, "method": {"name": "Boltzmann equation at a constant relaxation time, on r²SCAN's bands with spin–orbit coupling", "program": "The DFT code and BoltzTraP2 26.3.1"}, "notes": ["BoltzTraP2 interpolated the bands from 203 k-points that symmetry leaves distinct, and misses further points near the edges by about 1 meV.", "Each mass is that of one parabolic band with as many holes and the same conductivity or Seebeck coefficient.", "The values without an axis are for grains of all orientations side by side. In so low a symmetry the axes are the conductivity's principal ones, which are found anew at each doping and temperature.", "While one sign of carrier conducts, the coefficient depends on how the relaxation time changes with energy, and not on its length. The second set of values has scattering in proportion to the density of states, which in doped crystals missed measurements by more, nearly always falling short, and sometimes had the wrong sign.", "Doping only moves the Fermi level in the static crystal's bands, which is crude at 10²¹ per cm³. Phonon drag and polarons are left out, and whether the crystal can be so doped or so heated isn't calculated.", "The remaining notes are on the crystal's structure and ground state.", "The gap in r²SCAN is typically 20 to 30% too narrow, by our tests."], "caution": "Some of these results are doubtful; see the notes after them.", "structure": {"cell": {"a": 4.599, "b": 5.589, "c": 4.97, "beta": 90.49}, "sites": [["Ti", "1a", 0, 0, 0], ["Ti", "1b", 0, 0.658, 0.5], ["Ti", "1c", 0.5, 0.5131, 0], ["Sn", "1d", 0.5, 0.1578, 0.5], ["O", "2e", 0.2188, 0.9296, 0.6772], ["O", "2e", 0.2324, 0.7054, 0.175], ["O", "2e", 0.2651, 0.2091, 0.155], ["O", "2e", 0.2694, 0.4453, 0.6739]], "relaxed_in": "r²SCAN", "starting_structure": "a calculated one from the Alexandria database"}, "values": {"net_doping_per_cm3": [1e+18, 1e+19, 1e+20, 1e+21], "seebeck_coefficient_microvolt_per_K": {"300 K": [677, 480, 293, 155], "600 K": [820, 622, 425, 239], "900 K": [875, 677, 479, 284]}, "seebeck_coefficient_with_scattering_by_density_of_states_microvolt_per_K": {"300 K": [558, 360, 172, 30], "600 K": [703, 505, 309, 132], "900 K": [788, 590, 393, 207]}, "seebeck_coefficient_by_axis_microvolt_per_K": {"best conducting": {"300 K": [660, 463, 277, 149], "600 K": [816, 618, 422, 238], "900 K": [873, 675, 477, 283]}, "second": {"300 K": [698, 501, 312, 160], "600 K": [816, 618, 421, 230], "900 K": [868, 670, 472, 276]}, "third": {"300 K": [696, 498, 310, 162], "600 K": [833, 635, 438, 250], "900 K": [888, 690, 492, 297]}}, "conductivity_over_relaxation_time_1e18_per_ohm_m_s": {"300 K": [0.0083, 0.082, 0.78, 6.0], "600 K": [0.0047, 0.047, 0.46, 4.2], "900 K": [0.0035, 0.035, 0.35, 3.3]}, "conductivity_over_relaxation_time_by_axis_1e18_per_ohm_m_s": {"best conducting": {"300 K": [0.013, 0.13, 1.2, 8.7], "600 K": [0.007, 0.07, 0.69, 6.2], "900 K": [0.0052, 0.052, 0.51, 4.9]}, "second": {"300 K": [0.0063, 0.063, 0.61, 5.3], "600 K": [0.0038, 0.038, 0.38, 3.5], "900 K": [0.0028, 0.028, 0.28, 2.6]}, "third": {"300 K": [0.005, 0.05, 0.49, 4.1], "600 K": [0.0032, 0.032, 0.32, 3.0], "900 K": [0.0025, 0.025, 0.25, 2.4]}}, "fermi_level_below_the_valence_band_top_eV": {"300 K": [-0.13, -0.07, -0.01, 0.07], "600 K": [-0.36, -0.24, -0.12, 0.01], "900 K": [-0.6, -0.42, -0.25, -0.06]}, "conductivity_mass_in_electron_masses": {"300 K": [3.4, 3.4, 3.6, 4.7], "600 K": [6.0, 6.0, 6.1, 6.7], "900 K": [8.1, 8.1, 8.1, 8.5]}, "seebeck_mass_in_electron_masses": {"300 K": [4.1, 4.2, 4.5, 6.4], "600 K": [6.3, 6.3, 6.3, 6.7], "900 K": [6.4, 6.4, 6.4, 6.5]}, "highest_power_factor_over_relaxation_time_1e10_W_per_m_K2_s": {"300 K": 14, "600 K": 24, "900 K": 27}, "doping_at_that_power_factor_per_cm3": {"300 K": 1e+21, "600 K": 1e+21, "900 K": 1e+21}, "seebeck_coefficient_at_that_power_factor_microvolt_per_K": {"300 K": 155, "600 K": 239, "900 K": 284}, "gap_of_these_bands_eV": 2.85}, "ground_state": {"method": "r²SCAN", "program": "dft", "energy_above_hull_meV_per_atom": 23, "magnetic_order": "none"}, "notes_on_the_results": {"notes": ["The bands have a gap of 2.85 eV, against a gap of 2.85 eV without spin–orbit coupling.", "Within 0.3 eV of their top, the valence bands have maxima at Γ (one valley), at Γ (one valley, 0.09 eV lower), at the zone-boundary point k = (0.5, 0, 0) (one valley, with one spin, 0.21 eV lower), at a point near k = (0.5, 0.17, 0) (one valley, with one spin, 0.21 eV lower) and further off at other points. Here k is in the reciprocal axes of the conventional cell. Valleys with a barrier of under 15 meV between them count as one. Where the coupling parts the spins, a valley that is named for a point may lie beside it.", "The highest power factor is sought among the dopings of 10¹⁷ to 10²¹ per cm³ that give the coefficient the carriers' own sign, and leave the Fermi level within 0.5 eV of the gap. At 300, 600 and 900 K it is still rising at one of those limits."], "on_the_method": {"known_error": "In our only tests with gaps over 1 eV in r²SCAN, on three oxides and TiCoSb, whose gaps reach 2.2 eV, it fell short of all 14 measured coefficients, typically by a third."}}, "run_times": {"this_property": ["r²SCAN+SOC single point with band energies, 2 runs (12 atoms, 72 k-points): 23 s (bands at 93 k-points) and 26 s (bands at 150 k-points) on 16 vCPUs (AMD EPYC).", "BoltzTraP2, band interpolation and Boltzmann transport (12 atoms, 26 bands, 203 irreducible k-points): 10 s on 4 vCPUs (Intel Xeon).", "BoltzTraP2, band interpolation and search for valleys (12 atoms, 26 bands, 203 irreducible k-points): 2 s on 4 vCPUs (Intel Xeon).", "Together these used 14 vCPU-minutes."]}}